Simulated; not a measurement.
{"material": "C2 Ni₅Ge₃(100) on Fm-3m ErAs(100)", "family": "joints between two conductors", "design": {"substrate": "ErAs", "film": "Ni5Ge3", "fit": 1}, "method": "One abrupt interface between two stoichiometric slabs in vacuum, at 0 K, with the film strained to the substrate. Indices are on the axes of each space group's standard setting. Each crystal was relaxed beforehand in r²SCAN+rVV10 in VASP. The learned potential PET-MAD ranked its faces and endings, and with D3 chose the arrangement, and but for magnetic metals and some other magnets set the film's thinning and inner displacements and each slab's far face, which DFT holds as they are. r²SCAN+rVV10 in our DFT code (PAW, 480 eV, dipole correction) relaxed up to 6 Å on each side of the interface, and the same atoms of each slab alone, for up to three pairs of endings. The values are those of the pair with the highest work of separation less the cost of its two cuts, which is the potential's less what the bare slabs gain in DFT.", "check_against_measurements": {"summary": "The works were compared with published values for 30 pairs. The 6 pairs of solid elements, whose values rest on estimated surface energies, were 0.27 J/m² off (root mean square), but the 24 of a metal on a carbide, nitride or boride, mostly measured as liquid drops and then raised by 28% (the median by which the solid metals' calculated surface energies exceed their liquids' measured surface tensions), were 1.3 J/m² too high on average, and their differences hardly beat predicting none (1.15 against 1.26 J/m²). The work functions of 41 faces, nearly all of elements, were 0.31 eV off, and 0.11 eV too low on average. Works between other compounds, and the distance, are unchecked. About a fifth of the library was added after this comparison: most of its magnets, ordered alloys and semimetals, every crystal of over 24 atoms, and those with Pr, Nd or a noble gas.", "properties": {"work of separation": {"bar": "missed, with an error in a change of 1.18 J/m², against a bar of 0.45 and 1.44 for predicting no change", "least_change_taken_as_resolved": "1.45 J/m²"}, "contact potential": {"bar": "missed, with an error in a change of 0.41 eV, against a bar of 0.30 and 0.82 for predicting no change", "least_change_taken_as_resolved": "0.45 eV"}}}, "known_limit": "Where our DFT code holds a lanthanide's 4f shell in the core, it uses pslibrary's PAW files with an added f projector. That projector was set by agreement with VASP, so a repeat in VASP isn't wholly independent.", "warnings": ["The 4f electrons of Er are held in the core, as for a trivalent atom, by pslibrary's PAW files with an added f projector that was set by agreement with VASP.", "Nothing tests how far the two crystals would react in time, or whether this interface could be grown. Other faces, endings or oxygen contents can give very different values."], "caution": "Some of these results are doubtful; see the notes after them.", "substrate": {"formula": "ErAs", "space_group": "Fm-3m", "lattice_lengths_A": [5.739, 5.739, 5.739], "face": "(100)", "cells_in_the_ending": 1, "outer_planes_before_relaxing": "ErAs, ErAs at 2.9 Å", "on_the_relaxed_bare_face": "each element's outermost atom lies at a depth of 0.0 Å for As and 0.2 Å for Er", "bare_work_function_eV": 4.09}, "film": {"formula": "Ni5Ge3", "space_group": "C2", "lattice_lengths_A": [10.693, 6.659, 6.286], "face": "(100)", "cells_in_the_ending": 1, "outer_planes_before_relaxing": "Ni₂, Ni₂Ge₂ at 0.8 Å, Ni₂ at 1.6 Å, Ni₂Ge₂ at 2.4 Å", "on_the_relaxed_bare_face": "each element's outermost atom lies at a depth of 0.0 Å for Ni and 0.3 Å for Ge", "note": "The lattice lengths are the unstrained crystal's, and the bare levels the strained film's.", "bare_work_function_eV": 4.84}, "fit": "2 cells of Ni₅Ge₃(100) on 5 of ErAs(100), with [011] along [01-3], in 82.3 Å² and 146 atoms; the film is strained by +2.1% and −3.6% in the plane and +0.8% along its normal", "values": {"work_of_separation_J_per_m2": 1.96, "shortest_distance_across_A": 2.25, "contact_potential_eV": 0.75}, "standard_errors": {}, "definitions": {"work_of_separation_J_per_m2": "The energy to part the interface into two relaxed slabs, with the film still strained.", "shortest_distance_across_A": "The shortest distance between an atom of the substrate and one of the film.", "contact_potential_eV": "The film's work function less the substrate's, on the bare faces that join."}, "search": ["the learned potential PET-MAD, with D3's dispersion, relaxed 48 placings of 3 pairs of endings, and has a work of separation of 2.00 J/m² for this one", "ErAs ends, before relaxing and in one cell of its face, in ErAs, ErAs at 2.9 Å", "Ni₅Ge₃ ends, before relaxing and in one cell of its face, in Ni₂, Ni₂Ge₂ at 0.8 Å, Ni₂ at 1.6 Å, Ni₂Ge₂ at 2.4 Å", "Ni₅Ge₃ is chiral, and the search may have laid it in either hand", "the potential has no spin, and was given Y in place of Er"], "other_endings": ["in the same DFT with Ni₅Ge₃ ending in Ge, Ni₂ at 0.7 Å, Ni₂Ge₂ at 1.5 Å, Ni₂ at 2.3 Å (the cut goes through a plane of Ge₂, and leaves it partly filled, with Ge), which ranks 0.43 J/m² behind: contact potential +0.79 eV and work of separation 1.48 J/m², with a bare work function of 4.87 eV for Ni₅Ge₃ and Ni–As nearest across (its joined cell's furthest atom, of Ni, moved 1.13 Å)", "in the same DFT with Ni₅Ge₃ ending in Ge₂, Ni₂ at 0.7 Å, Ni₂Ge₂ at 1.5 Å, Ni₂ at 2.3 Å, which ranks 0.63 J/m² behind: contact potential +0.81 eV and work of separation 1.32 J/m², with a bare work function of 4.89 eV for Ni₅Ge₃ and Ni–As nearest across (its joined cell's furthest atom, of Ni, moved 0.46 Å)"], "bonding": "shortest distance across 2.25 Å (Ni–As, the film's atom first); contacts within 1.17 times their covalent radii and 0.7 Å of both atoms' shortest: Ni–As 12.1 per nm² at 2.25–2.73 Å, Ni–Er 15.8 per nm² at 2.50–3.37 Å, Ge–As 2.4 per nm² at 2.55–2.69 Å, Ge–Er 2.4 per nm² at 2.89–2.94 Å", "structure": {"cell_A": [[4.058, 8.116, 0.0], [-8.116, 4.058, 0.0], [0.0, 0.0, 40.32]], "symbols": "Er As Er As Er As Er As Er As Er As Er As Er As Er As Er As Er As Er As Er As Er As Er As Er As Er As Er As Er As Er As Er As Er As Er As Er As Er As Ge Ge Ni Ni Ge Ge Ni Ni Ni Ni Ni Ni Ge Ge Ni Ni Ge Ge Ni Ni Ge Ge Ni Ni Ni Ni Ni Ni Ge Ge Ni Ni Ge Ge Ni Ni Ge Ge Ni Ni Ni Ni Ni Ni Ge Ge Ni Ni Ge Ge Ni Ni Ge Ge Ni Ni Ni Ni Ni Ni Ge Ge Ni Ni Ge Ge Ni Ni Ge Ge Ni Ni Ni Ni Ni Ni Ge Ge Ni Ni Ge Ge Ni Ni Ge Ge Ni Ni Ni Ni Ni Ni Ge Ge Ni Ni", "substrate_atoms": 50, "positions_from_the_learned_potential_A": [[-4.06, 4.06, 7.09], [-2.03, 6.09, 6.94], [-2.03, 6.09, 9.89], [-4.06, 4.06, 9.93], [-4.06, 4.06, 12.82], [-2.03, 6.09, 12.82], [-2.05, 6.08, 15.73], [-4.03, 4.03, 15.64], [-4.03, 3.9, 18.42], [-2.11, 6.0, 19.17], [-4.06, 8.12, 7.09], [-2.03, 10.15, 6.94], [-2.03, 10.15, 9.89], [-4.06, 8.12, 9.93], [-4.06, 8.12, 12.82], [-2.03, 10.14, 12.82], [-2.05, 10.14, 15.64], [-4.07, 8.11, 15.76], [-4.07, 8.23, 18.74], [-2.04, 10.15, 18.35], [-0.0, 0.0, 7.09], [-6.09, 6.09, 6.94], [-6.09, 6.09, 9.89], [-0.0, 0.0, 9.93], [0.0, 0.0, 12.82], [-6.09, 6.09, 12.82], [-6.08, 6.09, 15.69], [0.0, 0.02, 15.75], [-7.97, 4.09, 18.74], [-5.88, 6.05, 18.52], [-0.0, 4.06, 7.09], [2.03, 6.09, 6.94], [2.03, 6.09, 9.89], [-0.0, 4.06, 9.93], [0.0, 4.06, 12.82], [2.03, 6.09, 12.82], [2.05, 6.1, 15.75], [-0.0, 4.07, 15.77], [0.06, 4.04, 18.64], [2.05, 6.26, 18.74], [-0.0, 8.12, 7.09], [-2.03, 2.03, 6.94], [-2.03, 2.03, 9.89], [-0.0, 8.12, 9.93], [0.0, 8.12, 12.82], [-2.03, 2.03, 12.82], [-2.0, 2.0, 15.73], [-0.0, 8.1, 15.7], [-0.19, 8.08, 18.52], [-2.04, 1.95, 19.13], [0.4, 8.78, 33.38], [-5.87, 3.3, 33.38], [-3.54, 2.98, 32.81], [-7.35, 5.09, 32.82], [-1.29, 2.29, 32.52], [-2.66, 5.22, 32.5], [-1.38, 9.52, 32.01], [-4.9, 4.96, 32.02], [1.07, 9.35, 31.04], [-0.66, 5.39, 31.04], [-0.59, 0.81, 30.69], [-2.3, 3.59, 30.69], [-0.45, 7.73, 30.42], [-4.55, 2.99, 30.42], [1.85, 7.33, 29.64], [-0.05, 3.32, 29.63], [-1.71, 5.02, 28.93], [-1.92, 1.57, 28.93], [0.57, 1.29, 28.29], [-3.53, 3.31, 28.28], [0.78, 6.96, 27.59], [-1.0, 9.74, 27.58], [2.86, 7.83, 27.36], [-1.16, 3.09, 27.35], [-0.87, 5.52, 26.67], [-2.9, 1.48, 26.64], [-4.61, 3.24, 25.95], [-0.57, 7.94, 25.95], [-2.52, 4.08, 25.75], [-0.71, 1.29, 25.67], [-0.31, 3.59, 25.14], [1.86, 7.72, 25.03], [0.29, 9.48, 24.4], [-6.19, 4.0, 24.37], [-3.49, 3.78, 23.63], [0.42, 1.77, 23.56], [-1.29, 3.41, 22.94], [3.0, 8.12, 22.82], [-1.25, 10.31, 22.92], [0.84, 7.36, 22.86], [-2.89, 1.79, 22.22], [-0.98, 5.77, 22.08], [-0.71, 1.6, 21.14], [-2.2, 3.94, 20.68], [-0.52, 8.46, 21.38], [-4.51, 3.63, 21.33], [1.7, 7.99, 20.54], [0.21, 3.8, 21.19], [-5.69, 6.75, 33.38], [0.21, 5.33, 33.38], [-5.57, 9.06, 32.81], [-1.27, 7.11, 32.82], [-3.32, 8.38, 32.52], [3.43, 7.25, 32.5], [0.65, 3.43, 32.01], [1.19, 6.99, 32.02], [-5.01, 7.32, 31.04], [-2.69, 11.48, 31.04], [-2.62, 6.89, 30.69], [-4.33, 9.68, 30.69], [-6.54, 5.7, 30.42], [1.54, 5.02, 30.42], [-4.24, 5.3, 29.64], [-2.08, 9.41, 29.63], [-3.74, 11.11, 28.93], [-3.95, 7.66, 28.93], [-1.46, 7.38, 28.29], [2.56, 5.34, 28.28], [-5.31, 4.93, 27.59], [1.03, 3.66, 27.58], [-3.23, 5.81, 27.36], [-3.19, 9.18, 27.35], [-6.96, 3.49, 26.67], [-4.93, 7.56, 26.64], [1.47, 5.27, 25.95], [-6.65, 5.92, 25.95], [-4.55, 10.18, 25.77], [-2.77, 7.42, 25.67], [-2.4, 9.74, 24.99], [-4.23, 5.68, 25.05], [-5.7, 7.4, 24.33], [-0.21, 6.12, 24.5], [2.84, 5.84, 23.58], [-1.62, 7.79, 23.57], [-3.28, 9.3, 22.58], [-3.13, 6.09, 22.83], [0.85, 4.53, 23.31], [-5.28, 5.47, 22.82], [-5.16, 7.91, 21.89], [-7.01, 3.89, 21.96], [-2.6, 7.57, 21.07], [-4.56, 10.39, 20.95], [-6.54, 6.08, 20.97], [1.41, 5.68, 21.29], [-4.23, 5.84, 20.51], [-2.05, 10.12, 20.59]], "relaxed_positions_A": [[-4.06, 4.06, 7.09], [-2.03, 6.09, 6.94], [-2.03, 6.09, 9.89], [-4.06, 4.06, 9.93], [-4.06, 4.06, 12.82], [-2.03, 6.09, 12.82], [-2.06, 6.08, 15.68], [-4.02, 4.04, 15.62], [-4.07, 3.9, 18.36], [-2.14, 6.0, 19.02], [-4.06, 8.12, 7.09], [-2.03, 10.15, 6.94], [-2.03, 10.15, 9.89], [-4.06, 8.12, 9.93], [-4.06, 8.12, 12.82], [-2.03, 10.14, 12.82], [-2.06, 10.13, 15.6], [-4.07, 8.12, 15.72], [-4.08, 8.24, 18.69], [-2.06, 10.17, 18.3], [-0.0, 0.0, 7.09], [-6.09, 6.09, 6.94], [-6.09, 6.09, 9.89], [-0.0, 0.0, 9.93], [0.0, 0.0, 12.82], [-6.09, 6.09, 12.82], [-6.08, 6.1, 15.65], [-0.0, 0.02, 15.72], [-7.98, 4.1, 18.68], [-5.89, 6.06, 18.46], [-0.0, 4.06, 7.09], [2.03, 6.09, 6.94], [2.03, 6.09, 9.89], [-0.0, 4.06, 9.93], [0.0, 4.06, 12.82], [2.03, 6.09, 12.82], [2.04, 6.11, 15.7], [-0.01, 4.07, 15.74], [0.05, 4.04, 18.6], [2.02, 6.26, 18.67], [-0.0, 8.12, 7.09], [-2.03, 2.03, 6.94], [-2.03, 2.03, 9.89], [-0.0, 8.12, 9.93], [0.0, 8.12, 12.82], [-2.03, 2.03, 12.82], [-2.0, 2.01, 15.68], [-0.0, 8.1, 15.68], [-0.22, 8.1, 18.47], [-2.04, 1.96, 19.03], [0.41, 8.76, 33.33], [-5.86, 3.29, 33.33], [-3.53, 2.96, 32.76], [-7.34, 5.07, 32.77], [-1.28, 2.27, 32.47], [-2.64, 5.2, 32.45], [-1.36, 9.5, 31.97], [-4.89, 4.94, 31.97], [1.08, 9.33, 30.99], [-0.65, 5.37, 30.99], [-0.57, 0.79, 30.64], [-2.29, 3.57, 30.64], [-0.44, 7.71, 30.38], [-4.54, 2.97, 30.37], [1.86, 7.31, 29.59], [-0.04, 3.3, 29.58], [-1.7, 5.0, 28.88], [-1.91, 1.55, 28.88], [0.58, 1.27, 28.24], [-3.52, 3.3, 28.23], [0.79, 6.94, 27.54], [-0.99, 9.73, 27.53], [2.87, 7.82, 27.31], [-1.15, 3.07, 27.31], [-0.86, 5.5, 26.62], [-2.89, 1.46, 26.59], [-4.6, 3.22, 25.91], [-0.55, 7.93, 25.91], [-2.52, 4.08, 25.72], [-0.71, 1.3, 25.63], [-0.33, 3.59, 25.07], [1.86, 7.72, 24.98], [0.29, 9.48, 24.35], [-6.17, 3.98, 24.3], [-3.49, 3.75, 23.6], [0.44, 1.75, 23.54], [-1.29, 3.39, 22.83], [3.01, 8.11, 22.75], [-1.26, 10.31, 22.86], [0.85, 7.37, 22.78], [-2.92, 1.79, 22.14], [-0.96, 5.78, 22.0], [-0.72, 1.62, 21.09], [-2.17, 3.95, 20.54], [-0.53, 8.45, 21.32], [-4.49, 3.62, 21.26], [1.7, 7.99, 20.44], [0.23, 3.83, 21.08], [-5.68, 6.73, 33.33], [0.23, 5.31, 33.33], [-5.56, 9.04, 32.76], [-1.25, 7.1, 32.77], [-3.31, 8.36, 32.47], [3.44, 7.23, 32.45], [0.67, 3.41, 31.97], [1.2, 6.97, 31.97], [-5.0, 7.3, 30.99], [-2.68, 11.46, 30.99], [-2.6, 6.87, 30.64], [-4.32, 9.66, 30.64], [-6.52, 5.68, 30.38], [1.55, 5.0, 30.37], [-4.22, 5.28, 29.59], [-2.07, 9.39, 29.58], [-3.73, 11.09, 28.88], [-3.94, 7.64, 28.88], [-1.45, 7.36, 28.24], [2.57, 5.32, 28.23], [-5.3, 4.91, 27.54], [1.04, 3.64, 27.53], [-3.21, 5.79, 27.31], [-3.18, 9.16, 27.31], [-6.94, 3.47, 26.62], [-4.92, 7.55, 26.59], [1.49, 5.25, 25.91], [-6.64, 5.9, 25.91], [-4.54, 10.18, 25.72], [-2.75, 7.41, 25.64], [-2.39, 9.72, 24.93], [-4.22, 5.69, 24.98], [-5.71, 7.4, 24.28], [-0.17, 6.11, 24.44], [2.82, 5.83, 23.55], [-1.61, 7.77, 23.53], [-3.29, 9.26, 22.54], [-3.11, 6.05, 22.75], [0.83, 4.51, 23.23], [-5.26, 5.47, 22.75], [-5.17, 7.91, 21.83], [-6.98, 3.92, 21.9], [-2.6, 7.53, 21.01], [-4.51, 10.42, 20.89], [-6.56, 6.09, 20.91], [1.46, 5.69, 21.23], [-4.26, 5.83, 20.42], [-2.06, 10.11, 20.54]], "largest_force_eV_per_A": 0.023}, "notes_on_the_results": {"warnings": ["ErAs has few states at its Fermi level, which its faces, strain or doping can therefore move, and it's calculated without spin–orbit coupling."]}, "run_times": ["structure search with the learned potential PET-MAD and D3 (146 atoms): 459 s on 16 vCPUs (AMD EPYC).", "r²SCAN+rVV10 relaxation of a slab in our DFT code, 7 runs (50 to 146 atoms): 87 to 741 s each on 16 vCPUs (AMD EPYC, Intel Xeon).", "r²SCAN+rVV10 single point of a slab in our DFT code, 4 runs (96 to 146 atoms): 295 to 1,160 s each on 60 vCPUs (Intel Xeon).", "r²SCAN+rVV10 single point of a slab in our DFT code, 3 runs (50 to 96 atoms): 58 to 770 s each on 16 vCPUs (AMD EPYC, Intel Xeon)."]}